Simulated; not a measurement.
{"formula": "KNaScF5", "space_group": "C2/c", "property": "spin–orbit splittings at the band edges", "method": {"name": "r²SCAN with spin–orbit coupling", "program": "dft", "known_error": "In our tests on 11 semiconductors with no atom heavier than tellurium, r²SCAN's split-off energies were typically 5% under the measured ones (in Carrier and Wei, arXiv:cond-mat/0403409), while its gaps are usually too narrow, and its spin splittings have had only one test against measurement (Sakano et al., arXiv:1205.3005)."}, "notes": ["The bands, and so the gap, were made self-consistent with spin–orbit coupling, with no atom moved.", "The crystal has an inversion, which with time reversal keeps every level twofold, so no band's spins are split.", "Coordinates of k are in the reciprocal axes of the conventional cell.", "The remaining notes are on the crystal's structure and ground state.", "The gap of a halide in r²SCAN is typically 25 to 35% too narrow, by our tests."], "values": {"r²SCAN_gap_without_the_coupling_eV": 7.37, "r²SCAN_gap_with_the_coupling_eV": 7.37, "valence_top_at": "zone-boundary point k = (0.5, 0.5, −0.5)", "conduction_bottom_at": "Γ", "valence_spin_splitting_meV": 0, "valence_spin_splitting_coefficient_α_eV_Å": 0, "conduction_spin_splitting_meV": 0, "conduction_spin_splitting_coefficient_α_eV_Å": 0}, "structure": {"cell": {"a": 6.914, "b": 10.233, "c": 7.826, "beta": 108.87}, "sites": [["K", "4e", 0, 0.3339, 0.25], ["Na", "4e", 0, 0.6796, 0.25], ["Sc", "4a", 0, 0, 0], ["F", "4e", 0, 0.0597, 0.25], ["F", "8f", 0.0909, 0.1822, 0.5826], ["F", "8f", 0.2054, 0.4512, 0.9391]], "relaxed_in": "r²SCAN", "starting_structure": "a calculated one from the Alexandria database"}, "ground_state": {"method": "r²SCAN", "program": "dft", "energy_above_hull_meV_per_atom": 45, "magnetic_order": "none"}, "notes_on_the_results": {"notes": ["Without the coupling, neither edge is a threefold level that lies clear of the other bands, so no split-off energy is given."]}, "run_times": {"this_property": ["r²SCAN+SOC single point with band energies (16 atoms, 45 k-points, with a search for the band edges over many further k-points): 22 s on 16 vCPUs (Intel Xeon)."]}}